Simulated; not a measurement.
{"material": "amorphous Si₈₁Ta₁₉ oxide", "family": "silicate, aluminate and oxynitride glasses", "design": {"Al": 0, "Mg": 0, "Sr": 0, "La": 0, "Y": 0, "Sc": 0, "Ta": 19, "Ti": 0, "nitrogen": 0}, "nominal_atomic_percent": {"Si": 26.17, "Ta": 6.14, "O": 67.69}, "method": "A learned potential (a NEP fitted to r²SCAN) cooled 16 melts of about 400 atoms from 3991 K at 7 K/ps in LAMMPS. Anions were kept from pairing in the melts, and any percentage of N in the name is of the anions. The densities and neighbours are the potential's, at 300 K, over the 16 that stayed amorphous. The mean coordination counts the anions around a cation, which lie within 2.1 Å of Si and 2.6 Å of Ta. The neighbours are counted in the same way. The rest are means over small cells, which the potential quenched faster. r²SCAN in the DFT code relaxed the atoms without spin, in a cell whose volume the potential had set, and HSE06 was run on the result. A gap lies between a cell's highest filled and lowest empty levels at Γ, so tail and defect states count. The formation energy is from the elements' crystals and O₂ and N₂ molecules, with no correction. The quench is many orders of magnitude faster than any real melt's, and the glass has no hydrogen or pores, so a deposited film may be denser or lighter. This composition may crystallise or unmix when it is really melted.", "check_against_measurements": {"summary": "This method's density was compared with 56 measurements on bulk silicate, aluminate and oxynitride glasses, of which 23 were new after the potential's last refit. It was 4% low on average and 11% low at worst, in the only glass with Ta, and a change between two glasses was off by 3.7% (root mean square). Only one glass had Ti, and every one with nitrogen also had Mg, Sr, Sc, Y or La. The number density is the same quantity over the known mean mass, so it has the same errors. No deposited film was compared, and nor was any gap, formation energy or coordination number.", "properties": {"density": {"bar": "met", "least_change_taken_as_resolved": "8%"}, "number density": {"bar": "met", "least_change_taken_as_resolved": "8%"}}}, "density_g_per_cm3": {"mean": 3.121, "standard_error": 0.016}, "atoms_per_nm3": {"mean": 64.221, "standard_error": 0.269}, "mean_coordination": {"mean": 4.206, "standard_error": 0.005}, "formation_energy_ev_per_atom": {"mean": -2.915, "standard_error": 0.007}, "r2scan_gap_ev": {"mean": 3.92, "standard_error": 0.208}, "hse06_gap_ev": {"mean": 5.107, "standard_error": 0.204}, "each_glass_density_g_per_cm3": [3.026, 3.16, 3.163, 3.042, 3.08, 3.191, 3.193, 3.198, 3.17, 3.173, 3.058, 3.098, 3.026, 3.056, 3.153, 3.148], "neighbours": {"Si": {"O": {"number": 4.001, "distance_angstrom": 1.624}}, "Ta": {"O": {"number": 5.082, "distance_angstrom": 1.945}}}, "small_cells": {"asked": 6, "relaxed": 6, "with_hse06": 6, "whose_relaxation_ended_early": 0, "with_crystalline_order": 0}, "run_times": ["a learned potential's quench at 7 K/ps in LAMMPS, 4 melts to a run, 4 runs (399 to 403 atoms): 3,870 to 5,503 s each on 4 vCPUs (AMD EPYC).", "a learned potential's quench of 6 small cells in LAMMPS (77 atoms): 165 s on 4 vCPUs (AMD EPYC).", "r²SCAN relaxation, 6 runs (77 to 81 atoms): 23 to 76 s each on 16 vCPUs (AMD EPYC, Intel Xeon).", "r²SCAN single point, 6 runs (77 to 81 atoms): 6 to 12 s each on 16 vCPUs (AMD EPYC, Intel Xeon).", "HSE06 single point, 6 runs (77 to 81 atoms): 13 to 21 s each on 16 vCPUs (AMD EPYC, Intel Xeon)."]}